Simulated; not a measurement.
{"property": "binding of a point defect to a dislocation", "host": "AlAs", "host_structure": "zinc-blende", "dislocation": "30° Shockley partial", "burgers_vector": "1/6⟨112⟩, 2.32 Å long", "line": "⟨110⟩", "glide_plane": "{111}", "core": "As core", "form": "glide set, with its core atoms paired along the line", "defect": "P in place of As", "series": ["Substitutes for As, and its vacancy, at the 30° Shockley partial (As core) in AlAs, by defect", "P in place of As at the dislocations of AlAs, by dislocation"], "definition": "The defect's energy in the perfect crystal less that at its best place found at the core, each over the same cell without it, so that a positive value means attraction. The defect is defined by the atoms added and removed, and may take any shape. The main value has the Fermi level at the middle of each method's own gap, and on each side the charge that HSE06 makes stable there, among those found. The cores' own bands keep their filling.", "cell": "A periodic cell of 576 atoms, 16.1 Å long along the line, has two straight dislocations of opposite sign, joined by a ribbon of intrinsic stacking fault. Each lies 19 Å from the nearest other, and the cell was strained to cancel its mean stress, except along the line. The two cores are chemically unlike, and can carry opposite charges, which shifts each one's electrostatic potential. One dislocation takes the defect.", "method": "Plane-wave PAW DFT in our DFT code, at 0 K, with no vibrations or spin–orbit coupling. Every run has a cutoff of 330 eV (the middle of its fade, and below the program's default for many elements), with our DFT code's larger frozen core for As, and Gaussian smearing of 0.01 eV. r²SCAN relaxed the structures, at its own lattice. The values in HSE06 and a dielectric-dependent r²SCAN hybrid (12.1% exact exchange, which is 1/ε∞ in r²SCAN) are single points on those. Each supercell's energy follows our DFT code's search for lower electronic states, magnetic ones included. The reference is a perfect supercell of 576 atoms with the same length along the line. Forces are under 0.02 eV/Å, at the k-point (¼, ¼, ¼). Charged cells have Kumagai and Oba's correction, with r²SCAN's static permittivity (a mean of 10.3), and the two cells are aligned by the potential at the atoms farthest from the cores. A charge counts only where our own test finds its carriers bound to the defect, and not spread through the cell or along a core. A carrier that only a hybrid's own relaxation would trap is missed.", "search": "At the core the learned potential PET-MAD made 62 relaxations, from unlike sites and from random leaps. At each charge of the main search another learned potential relaxed 41 starts. DFT relaxed 17 structures: the lowest of those and some sites picked for their strain or bonding, and at other charges its own lowest and some with a bond opened. The perfect crystal was searched likewise, with 3 in DFT.", "known_errors": "This kind of calculation missed its small check against measurements. In Si, r²SCAN binds neutral O 44% and neutral B 90% more strongly than measured, and neutral Au 53% more weakly, though measurements average over sites. A weaker check of sites, mostly against images of nitride alloys, passed with 9 of 10: in eight cases in GaN, AlN and diamond (four from one experiment) r²SCAN puts the solute on the observed side of the core, as its size alone would, and in GaN it picks the dislocation that gathers more Al, but not the one that gathers more Mg. Binding energies in other hosts, and the charge levels, are unchecked. In 15 repeats, a cell with 1.8 times the atoms changed r²SCAN's binding by 0.025 eV (3%) on average, and by up to 0.08 eV (20%) for a charged dopant in GaAs. In 5, a longer line changed it by 0.016 eV (1%) on average. In 29 random cases, two searches from different seeds, one twice as wide and neither with exchanges of atoms, gave main values within 0.05 eV in 25. For a vacancy and an interstitial in SiC they differed by 0.6 and 0.7 eV (19 and 66%). In 6 cases the energy at some charge differed by over 0.1 eV, so the other charges and the levels are less sure. On 67 bindings in 14 semiconductors, r²SCAN in VASP differed by 0.024 eV (2%) on average, and at most by 0.18 eV (43%), for Cu in InP. That leaves out five in which VASP ended in another spin state, and those in which it gave no value. In 58 tests of r²SCAN, PBEsol and RPBE on small cells, these settings gave forces within 0.5% of those at 600 eV with the default cores.", "charge": {"at_the_core": 0, "in_the_perfect_crystal": 0}, "binding_energy_eV": {"r²SCAN": 0.1, "HSE06": 0.11, "dielectric-dependent r²SCAN hybrid": 0.11}, "agreement": "All find attraction. They span 0.01 eV, or 9% of their mean size.", "by_charge": {"+2": {"r²SCAN at the core": "changes the other dislocation's bonds, probably by passing carriers to it", "r²SCAN in the perfect crystal": "leaves holes in a band"}, "0": {"r²SCAN at the core": "4 Al at 2.35–2.38 Å, 0.0 μB", "r²SCAN in the perfect crystal": "4 Al at 2.40 Å, 0.0 μB", "binding_eV": {"r²SCAN": 0.1, "HSE06": 0.11}}, "−2": {"r²SCAN at the core": "4 Al at 2.34–2.39 Å, 0.0 μB, but not stable while the clean core is neutral, so the core itself may hold these carriers", "r²SCAN in the perfect crystal": "leaves electrons in a band"}}, "charge_levels": {"about": "Transitions between the charges that count, in eV above the perfect crystal's valence edge, so with no shallow, hydrogen-like ones. HSE06 has only the charges that r²SCAN makes stable, or nearly so, in or near its gap, at the core or in the crystal. The core's are given only within the window in which the clean core stays neutral, as judged by the clean array's bands and by opening a bond to trap two carriers.", "r²SCAN": {"crystal's_gap": 1.81, "in_the_perfect_crystal": "none found", "window": [0.69, 1.05], "at_the_core": "none found", "binding_eV_with_the_Fermi_level_at_the_window's_ends": [0.1, 0.12]}, "HSE06": {"crystal's_gap": 2.09, "in_the_perfect_crystal": "none found", "window": [0.68, 1.34], "at_the_core": "none found", "binding_eV_with_the_Fermi_level_at_the_window's_ends": [0.11, 0.13]}}, "by_place": {"about": "r²SCAN's binding at each unlike place that it relaxed, with the charge 0 there and in the perfect crystal. It leaves out 1 where the defect didn't hold that charge or the other dislocation changed, which may be lower.", "columns": ["x from the core's middle (Å)", "y", "the clean site's volume (% over the crystal's)", "nearest atoms", "binding (eV)"], "rows": [[1.0, -4.2, -5.0, "4 Al at 2.35–2.38 Å", 0.1], [3.2, -0.8, -4.3, "4 Al at 2.35–2.41 Å", 0.06], [-3.6, -0.7, -4.1, "4 Al at 2.34–2.41 Å", 0.06], [9.7, 9.1, 0.0, "4 Al at 2.39–2.40 Å", 0.0, "between the dislocations"], [0.9, -4.0, -5.0, "4 Al at 2.38–2.43 Å", -0.04], [-2.0, 2.5, 6.2, "4 Al at 2.42–2.45 Å", -0.1], [-0.2, -0.9, 4.8, "3 Al + 1 As at 2.36–2.48 Å", -0.11]]}, "structures_in_r²SCAN": {"about": "Of the main states. Atoms are given in Å from the guest, with z along the line, and at the core y normal to {111}. The crystal's nearest neighbours are 2.46 Å apart. A Löwdin charge depends on its basis, and suits only a comparison of the two places.", "clean_core": {"period_ang": 8.03, "in_8.03_ang_of_line": {"rings_of_3_4_5_or_7_atoms": {"5": 3}, "atoms_without_their_four_usual_neighbours": {"As bonded to 3 Al and 1 As": 2}}, "shortest_and_longest_bonds_ang": {"Al–As": [2.41, 2.55], "As–As": [2.53, 2.53]}, "least_and_greatest_bond_angle_deg": [91, 125]}, "at_the_core": {"ang_from_the_core's_middle": 4.3, "side": "the extra half-plane's (compressed)", "clean_site's_Voronoi_volume_percent_over_the_crystal's": -5.0, "clean_site's_neighbours": {"Al": 4}, "electron's_potential_energy_at_the_clean_site_over_the_far_atoms'_eV": -0.04, "nearest_atoms": "4 Al at 2.35–2.38 Å", "ang_off_its_site": 0.01, "host_atoms_that_moved_over_0.3_bonds": 0, "Lowdin_charge_e": -0.35, "moment_added_to_the_cell_muB": 0.0, "atoms": ["P 0.00 0.00 0.00", "Al -1.21 0.85 -1.82", "Al -0.03 -2.35 0.00", "Al -1.18 0.85 1.89", "Al 2.18 0.94 -0.18", "As -1.17 3.26 1.29", "As -1.23 3.27 -1.24", "As 3.35 0.18 1.83", "As 1.10 -3.10 2.02", "As 1.11 -3.11 -2.05", "As -2.36 -3.11 0.13", "As -3.52 0.11 -1.77", "As -0.13 0.23 -3.99", "As 3.35 0.17 -2.20", "As -0.13 0.23 4.02", "As 2.21 3.41 -0.34", "As -3.50 0.13 2.19"]}, "in_the_perfect_crystal": {"nearest_atoms": "4 Al at 2.40 Å", "ang_off_its_site": 0.0, "host_atoms_that_moved_over_0.3_bonds": 0, "Lowdin_charge_e": -0.35, "moment_added_to_the_cell_muB": 0.0, "relaxation_volume_from_the_cell's_pressure_ang3": -5.0, "atoms": ["P 0.00 0.00 0.00", "Al 0.00 -2.40 0.00", "Al 2.26 0.80 0.00", "Al -1.13 0.80 -1.96", "Al -1.13 0.80 1.96", "As -1.15 3.26 -2.00", "As -1.15 3.26 2.00", "As 1.15 -3.26 2.00", "As 2.31 3.26 0.00", "As -3.46 0.00 -2.00", "As 3.46 0.00 2.00", "As -3.46 0.00 2.00", "As 3.46 0.00 -2.00", "As 1.15 -3.26 -2.00", "As -2.31 -3.26 0.00", "As 0.00 0.00 4.00", "As 0.00 0.00 -4.00"]}}, "run_times": ["r²SCAN relaxation of the host alone in the dipole's cell, with a search for lower electronic states, in our DFT code (576 atoms): 28 s on one H100.", "a search of a defect's sites and shapes, with the learned potential PET-MAD, 2 runs (576 atoms): 231 to 254 s each on 16 vCPUs (AMD EPYC, Intel Xeon).", "r²SCAN relaxation of the defect in the dipole's cell, with a search for lower electronic states, in our DFT code, 17 runs (576 atoms): 28 to 162 s each on one H100.", "relaxations with a learned potential, and not DFT, 6 runs (576 atoms): 2 to 5 s each on one shared H100.", "r²SCAN relaxation of the host after the guest has left, in the dipole's cell, with a search for lower electronic states, in our DFT code, 2 runs (576 atoms): 44 to 64 s each on one H100.", "HSE06 single point of the defect in the dipole's cell, with a search for lower electronic states, in our DFT code, 2 runs (576 atoms): 54 to 55 s each on one H100.", "HSE06 single point of the host alone in the dipole's cell, with a search for lower electronic states, in our DFT code (576 atoms): 48 s on one H100.", "r²SCAN relaxation of carriers that the clean core traps, in the dipole's cell, with a search for lower electronic states, in our DFT code, 2 runs (576 atoms): 32 to 42 s each on one H100.", "HSE06 single point of carriers that the clean core traps, in the dipole's cell, with a search for lower electronic states, in our DFT code (576 atoms): 60 s on one H100.", "dielectric-dependent r²SCAN hybrid single point of the defect in the dipole's cell, with a search for lower electronic states, in our DFT code (576 atoms): 69 s on one H100.", "dielectric-dependent r²SCAN hybrid single point of the host alone in the dipole's cell, with a search for lower electronic states, in our DFT code (576 atoms): 67 s on one H100.", "r²SCAN relaxation of the host alone in the perfect supercell, with a search for lower electronic states, in our DFT code (576 atoms): 24 s on one H100.", "r²SCAN relaxation of the defect in the perfect supercell, with a search for lower electronic states, in our DFT code, 3 runs (576 atoms): 25 to 36 s each on one H100.", "HSE06 single point of the defect in the perfect supercell, with a search for lower electronic states, in our DFT code (576 atoms): 51 s on one H100.", "HSE06 single point of the host alone in the perfect supercell, with a search for lower electronic states, in our DFT code (576 atoms): 50 s on one H100.", "dielectric-dependent r²SCAN hybrid single point of the defect in the perfect supercell, with a search for lower electronic states, in our DFT code (576 atoms): 70 s on one H100.", "dielectric-dependent r²SCAN hybrid single point of the host alone in the perfect supercell, with a search for lower electronic states, in our DFT code (576 atoms): 72 s on one H100."]}